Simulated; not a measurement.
{"formula": "CsSb2F11", "space_group": "P2_1/c", "property": "orbital make-up of the electronic states", "method": {"name": "r²SCAN, with Löwdin's projections of the states", "program": "our DFT code", "known_error": "In our tests on 61 crystals, our DFT code and VASP agreed within 0.05 eV on a centre and 1 point on a share nine times in ten, but another choice of orbitals often changes a share by 10 to 60% of itself, and typically moves a centre by 0.1 eV, or by 0.3 for an early metal's d and 0.7 for a metal's p."}, "notes": ["Our DFT code projects the states on free atoms' orbitals, made orthogonal by Löwdin's method, and our own script averages over energy, so counts and shares are approximate.", "A shell's centre is the mean energy of the middle 80% of its filled states, over all its element's atoms, and its marks are the means around their 10% and 90% points. Its count includes its share of the bonds, so a formally empty shell has one too.", "What a shell has below the lowest energy that is counted, as in the 2s bands of N, O and F, is left out, so its count can be short.", "Energies are from the valence-band top, and states are counted down to −12 eV, or −17 for Cs 5p and Sb 5s. A shell may have gaps between its marks, so its centre is a mean and needn't be a level. Weight in a distant band can pull a mark far out, and the centre too.", "The shares of the highest filled and the lowest empty state are means over any states that are degenerate with them. Those within 0.3 eV can differ, since a flatter band nearby can outweigh that state.", "The rest of the states lies in shells that aren't named, such as most elements' outer s, or in no orbital, as between the atoms. Most metals' empty p shells aren't projected on, so their neighbours' counts and shares take in part of that weight.", "The empty d shell of Cs isn't projected on, so the other atoms' shares take in part of that weight.", "These states are calculated without spin–orbit coupling, which would split Cs 5p and Sb 5p.", "The remaining notes are on the crystal's structure and ground state.", "The gap of a halide in r²SCAN is typically 25 to 35% too narrow, by our tests."], "values": {"filled_shells": {"Cs 5p": {"electrons_per_atom": 6.0, "centre_eV": -2.92, "lower_mark_eV": -3.5, "upper_mark_eV": -1.6}, "Sb 5s": {"electrons_per_atom": 0.6, "centre_eV": -6.62, "lower_mark_eV": -7.2, "upper_mark_eV": -5.7}, "Sb 5p": {"electrons_per_atom": 0.8, "centre_eV": -3.3, "lower_mark_eV": -4.4, "upper_mark_eV": -1.8}, "F 2p": {"electrons_per_atom": 5.6, "centre_eV": -1.29, "lower_mark_eV": -3.8, "upper_mark_eV": -0.2}}, "shares_within_0.3_eV_of_the_valence_band_top_percent": {"F 2p": 99, "the rest": 1}, "shares_within_0.3_eV_of_the_conduction_band_bottom_percent": {"Sb 5s": 43, "F 2p": 33, "Sb 5p": 1, "the rest": 23}, "shares_of_the_highest_filled_state_percent": {"F 2p": 99, "the rest": 1}, "shares_of_the_lowest_empty_state_percent": {"Sb 5s": 39, "F 2p": 30, "Sb 5p": 1, "the rest": 30}}, "structure": {"cell": {"a": 7.73, "b": 14.263, "c": 9.558, "beta": 114.52}, "sites": [["Cs", "4e", 0.2358, 0.1297, 0.2248], ["Sb", "4e", 0.2223, 0.6947, 0.807], ["Sb", "4e", 0.2349, 0.0486, 0.7585], ["F", "4e", 0.0081, 0.6284, 0.8438], ["F", "4e", 0.0199, 0.7369, 0.6267], ["F", "4e", 0.0831, 0.5513, 0.1467], ["F", "4e", 0.1489, 0.0244, 0.9127], ["F", "4e", 0.1779, 0.7038, 0.4125], ["F", "4e", 0.2412, 0.5851, 0.706], ["F", "4e", 0.2871, 0.0862, 0.592], ["F", "4e", 0.3468, 0.1596, 0.8627], ["F", "4e", 0.3826, 0.6398, 0.9947], ["F", "4e", 0.4162, 0.7433, 0.2758], ["F", "4e", 0.4537, 0.5254, 0.3445]], "relaxed_in": "r²SCAN", "starting_structure": "a calculated one from the Materials Project"}, "ground_state": {"method": "r²SCAN", "program": "our DFT code", "energy_above_hull_meV_per_atom": 0, "magnetic_order": "none"}, "notes_on_the_results": {"notes": ["The highest energy at which Cs 5p holds most of the states is −2.86 eV, with no empty range between that and the next filled states."]}, "run_times": {"this_property": ["Our DFT code, r²SCAN single point with density of states (56 atoms, 36 k-points, 224-point k-mesh for the density of states): 4.3 min on 16 vCPUs (AMD EPYC)."]}}